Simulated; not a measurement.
{"kind": "a ferroelectric domain wall's energy and its barrier to moving", "material": "BaTiO₃", "phase": "the tetragonal perovskite (P4mm), whose non-polar parent is cubic", "condition": "a bulk crystal with a and b held at SrTiO₃'s measured lattice constant (doi:10.1007/s002690000103) and c relaxed, as in an epitaxial film", "wall": "180° wall on (100)", "method": "Plane-wave PAW DFT at 0 K, with no applied field and no zero-point energy, in our DFT code, whose builds are named with the runs below. The main method is r²SCAN+rVV10, on whose forces the structures were relaxed. The periodic cell has 45 sites and two walls, and is 35 Å long. Its first two vectors are the single domain's, and its third was free, under that domain's own stress, so that the energies are enthalpies. The two domains were joined at a plane and relaxed, from 2 starts. The learned potential PET-MAD then relaxed 15 shaken or shifted copies of one wall, and found no other low form that passed our tests. The step is a climbing elastic band of 5 images, on which one wall moves by 3.91 Å to its next like place, everywhere at once. PET-MAD relaxed 2 starting paths, and DFT 1 of them, with steps that the potential proposed. All that was done again in r²SCAN and PBEsol, each from its own relaxed crystal. The values in LDA and HSE06 are single points on the main method's structures, which tend to agree better than separate relaxations would. In one test such points' barriers in the LDA and HSE06 changed by 15 mJ/m² with the cell's length, or about a fifth of a typical 180° wall's. Our DFT code's energies are on a 6×6×1 k-mesh through Γ, where the relaxations had it shifted, at a cutoff of 540 eV (510 in HSE06). Its search for lower electronic states was on for each of those points, which were closed shells, without spin. A real wall moves far more easily, by small nuclei and with the help of heat.", "numerical_checks": "In a few early wurtzites and PbTiO₃, VASP's wall energies and barriers on the same structures lay within 3% of these. In 19 walls a search three times as wide changed no energy by over 0.1%, and lowered no barrier by over 3.4 mJ/m² (7%). In short cells of 17 wurtzites and PbTiO₃ the RPA's wall energies lay 3 to 14% over r²SCAN's, and its barriers within 9%. In AgI, CuI and CuBr its energies were 25 to 290% higher, and its barriers up to 41%. In nine fluorites its energies lay within 3%, but for the Pbca wall's, which were about 10 mJ/m² (35 to 71%) lower, and its barriers were up to 54% higher. In longer cells GaN's values moved by under 1%, and the energy and barrier of PbTiO₃'s 90° wall by 1.5 and 11%.", "series": ["Domain walls in BaTiO₃, a bulk crystal with a and b held at SrTiO₃'s measured lattice constant (doi:10.1007/s002690000103) and c relaxed, as in an epitaxial film, changing the wall"], "lab_check": "No measured barrier or binding energy was found, nor any directly measured wall energy, so those are unchecked. The check on walls' widths was missed. In the main method PbTiO₃'s 90° wall has a width 2ξ of 3.5 Å, against 10 to 15 Å imaged at room temperature (65 to 77% less), and its energy of 70 mJ/m² is 40% above an estimate from those images (both as quoted in arXiv:cond-mat/0109257). Its 180° wall on SrTiO₃'s lattice goes from −90% to +90% in 1.4 cells, against 2 to 3 (arXiv:2209.01912). BaTiO₃'s 90° wall couldn't be compared, since its unstrained tetragonal phase is unstable at 0 K. PbTiO₃'s c/a is 1.086 in the main method and 1.167 in plain r²SCAN, against 1.064 at room temperature (2 and 10% more; doi:10.1107/S2052520616005114). Fe paired with an oxygen vacancy pins walls more than Nb does, as the hardening of PZT suggests (PMC5458888).", "wall_energy_mJ_per_m2": {"r²SCAN+rVV10": 17.7, "r²SCAN": 24.2, "PBEsol": 16.2, "LDA": 20.3, "HSE06": 19.4}, "barrier_to_one_step_mJ_per_m2": {"r²SCAN+rVV10": 80.0, "r²SCAN": 137.6, "PBEsol": 59.9, "LDA": 94.2, "HSE06": 108.0}, "agreement": "The methods agree on the sign of the wall's energy, and span 33% of the largest value. The methods agree on the sign of the barrier, and span 56% of the largest value.", "frame": "The wall lies in the xy plane, with the domain A above it and B below, and a step moves it upwards, so that B grows. From the non-polar parent, A's cations are shifted against its anions towards +x, and B's towards −x, and at a 90° wall both towards +z as well. A row is a line of atoms along x.", "in_r²SCAN+rVV10": {"single_domain": {"lattice_Å": {"a": 3.905, "c": 4.159}, "tensile_stress_GPa": {"a": -4.9, "c": 0.0}, "change_of_polarisation_as_the_wall_passes_by_Berry_phases_µC_per_cm2": 86.8}, "expansion_across_the_wall_pm": 1, "offset_of_A's_Ti_lattice_from_B's_along_x_and_y_pm": [27, 0], "width_2ξ_of_a_tanh_profile_Å": 2.2, "largest_polar_shift_along_y_in_the_wall_Å": 0.0, "rows_across_the_wall": {"columns": "element, height above the wall (Å), shift along x (Å) from the middle of its 12 or 6 oxygens", "rows": ["Ba -7.8 -0.130", "Ti -5.9 -0.209", "Ba -3.9 -0.130", "Ti -2.0 -0.198", "Ba 0.0 0.000", "Ti 1.9 0.198", "Ba 3.9 0.130", "Ti 5.8 0.209", "Ba 7.8 0.130"]}, "bonds_and_charges": {"about": "An ion's neighbours are the counter-ions within 1.27 times the mean of its three shortest bonds.", "in_a_domain": {"Ti": {"ions_by_number_of_neighbours": {"6": 1}, "shortest_mean_longest_bond_Å": [1.823, 2.001, 2.336], "least_and_most_Bader_charge": [2.29, 2.29]}, "O": {"least_and_most_Bader_charge": [-1.3, -1.27]}, "Ba": {"ions_by_number_of_neighbours": {"12": 1}, "shortest_mean_longest_bond_Å": [2.767, 2.825, 2.931], "least_and_most_Bader_charge": [1.57, 1.57]}}, "within_2.9_Å_of_the_wall": {"Ti": {"ions_by_number_of_neighbours": {"6": 2}, "shortest_mean_longest_bond_Å": [1.829, 2.001, 2.331], "least_and_most_Bader_charge": [2.29, 2.29]}, "O": {"least_and_most_Bader_charge": [-1.3, -1.27]}, "Ba": {"ions_by_number_of_neighbours": {"12": 1}, "shortest_mean_longest_bond_Å": [2.768, 2.824, 2.892], "least_and_most_Bader_charge": [1.57, 1.57]}}, "the_same_at_the_top_of_the_step": {"Ba": {"ions_by_number_of_neighbours": {"12": 2}, "shortest_mean_longest_bond_Å": [2.748, 2.823, 2.917], "least_and_most_Bader_charge": [1.56, 1.57]}, "O": {"least_and_most_Bader_charge": [-1.33, -1.28]}, "Ti": {"ions_by_number_of_neighbours": {"6": 1}, "shortest_mean_longest_bond_Å": [1.92, 1.993, 2.08], "least_and_most_Bader_charge": [2.32, 2.32]}}}, "step": {"wall's_area_in_the_cell_Å2": 16.2, "images'_energies_meV": [0, 9, 48, 80, 49, 9, 0], "share_of_the_step's_dipole_by_formal_charges": [0.0, 0.12, 0.29, 0.5, 0.71, 0.88, 1.0], "furthest_move": "Ti, by 0.27 Å"}}, "in_r²SCAN": {"lattice_Å": {"a": 3.905, "c": 4.233}, "tensile_stress_GPa": {"a": -4.7, "c": 0.0}, "change_of_polarisation_as_the_wall_passes_by_Berry_phases_µC_per_cm2": 99.5, "width_2ξ_Å": 2.2}, "in_PBEsol": {"lattice_Å": {"a": 3.905, "c": 4.12}, "tensile_stress_GPa": {"a": -3.9, "c": 0.0}, "change_of_polarisation_as_the_wall_passes_by_Berry_phases_µC_per_cm2": 83.7, "width_2ξ_Å": 2.2}, "band_edges": {"about": "On the k-mesh, with the potentials lined up in the middles of the domains.", "r²SCAN+rVV10": {"gap_of_a_single_domain_eV": 2.309, "gap_of_the_cell_with_walls_eV": 2.299, "shifts_of_its_valence_and_conduction_edges_eV": [0.0, -0.01]}, "HSE06": {"gap_of_a_single_domain_eV": 3.408, "gap_of_the_cell_with_walls_eV": 3.396, "shifts_of_its_valence_and_conduction_edges_eV": [0.0, -0.01]}}, "structure_in_r²SCAN+rVV10": {"about": "The atoms within 5.5 Å of the plane where the domains were joined, in Å.", "cell": [[4.159, 0.0, 0.0], [0.0, 3.905, 0.0], [0.0, 0.0, 35.163]], "atoms": ["Ba -0.070 0.019 -3.905", "O 2.114 1.971 -3.905", "Ti 1.935 1.971 -1.953", "O 0.106 1.971 -1.955", "O 2.121 0.019 -1.948", "Ba -0.013 0.019 0.003", "O 2.067 1.971 0.004", "Ti 2.199 1.971 1.959", "O -0.132 1.971 1.962", "O 2.013 0.019 1.955", "Ba 0.044 0.019 3.912", "O 2.019 1.971 3.912"]}, "run_times": ["r²SCAN+rVV10 relaxation of the unit cell in our DFT code, with starts or steps proposed by the learned potential PET-MAD, and its Berry phases, 2 runs (5 atoms): 30 to 33 s each on 8 vCPUs (AMD EPYC).", "r²SCAN+rVV10 relaxations and elastic bands of a clean wall in our DFT code, with starts or steps proposed by the learned potential PET-MAD (45 atoms): 736 s on 8 vCPUs (AMD EPYC).", "r²SCAN+rVV10 single points in our DFT code, with a search for lower electronic states (45 atoms): 212 s on 8 vCPUs (AMD EPYC).", "LDA single points in our DFT code, with a search for lower electronic states (45 atoms): 56 s on 8 vCPUs (AMD EPYC).", "HSE06 single points in our DFT code, with a search for lower electronic states (45 atoms): 47 s on one H200.", "r²SCAN relaxation of the unit cell in our DFT code, with starts or steps proposed by the learned potential PET-MAD, and its Berry phases, 2 runs (5 atoms): 32 to 33 s each on 8 vCPUs (AMD EPYC).", "r²SCAN relaxations and elastic bands of a clean wall in our DFT code, with starts or steps proposed by the learned potential PET-MAD (45 atoms): 931 s on 8 vCPUs (AMD EPYC).", "r²SCAN single points in our DFT code, with a search for lower electronic states (45 atoms): 168 s on 8 vCPUs (AMD EPYC).", "PBEsol relaxation of the unit cell in our DFT code, with starts or steps proposed by the learned potential PET-MAD, and its Berry phases, 2 runs (5 atoms): 30 to 43 s each on 8 vCPUs (AMD EPYC).", "PBEsol relaxations and elastic bands of a clean wall in our DFT code, with starts or steps proposed by the learned potential PET-MAD (45 atoms): 520 s on 8 vCPUs (AMD EPYC).", "PBEsol single points in our DFT code, with a search for lower electronic states (45 atoms): 64 s on 8 vCPUs (AMD EPYC)."]}